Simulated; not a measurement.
{"formula": "Ba2MgWO6", "space_group": "Fm-3m", "property": "point defect", "of": {"defect": "Mg on Ba's site"}, "method": {"name": "HSE06 supercell at one k-point, with the atoms held where r²SCAN left them after a search in PBEsol, and corrected for its size", "program": "VASP 6.6.1, with our DFT code for the band gap and the permittivities, and pydefect 0.10.1 for the correction", "known_error": "This sort of defect wasn't checked systematically, but donors' levels deeper than 0.1 eV were 0.3 eV from measured ones on average, and anion vacancies' 0.5 eV; it binds localised holes less deeply than our study in r²SCAN, by up to 2 eV in the widest gaps."}, "notes": ["An electron that might trap itself beside it wasn't sought.", "The remaining notes are on the crystal's structure and ground state.", "In a wide-gap oxide of Ti, V, Nb, Ta, Mo or W, the gap in r²SCAN is typically 0 to 15% below the measured edge of absorption, by our tests."], "caution": "Some of these results are doubtful; see the notes after them.", "values": {"stable_charges": null, "transition_levels": null}, "structure": {"cell": {"a": 8.113}, "sites": [["Ba", "8c", 0.25, 0.25, 0.25], ["Mg", "4a", 0, 0, 0], ["W", "4b", 0.5, 0.5, 0.5], ["O", "24e", 0.262, 0, 0]], "relaxed_in": "r²SCAN", "starting_structure": "a measured one from the Crystallography Open Database"}, "ground_state": {"method": "r²SCAN", "program": "our DFT code", "energy_above_hull_meV_per_atom": 0, "magnetic_order": "none"}, "notes_on_the_results": {"notes": ["Charges from +2 to −2 were calculated, in a supercell of 60 atoms whose images lie 9.9 Å apart. There, at one mean-value k-point, away from Γ, VASP relaxed 17 defect structures with PBEsol, and then, with r²SCAN, the best at each charge that the defect held. A relaxation stops, often at its first step in the second functional, once it is predicted to gain under 4 meV more in the first or 8 meV in the second, and that gain is counted. One that runs out of steps may have up to 50 meV left. The size correction (after Kumagai and Oba) uses a static permittivity of 21.", "VASP then ran HSE06 on four of the defect's structures and on the perfect cell, with the atoms held. Those are the states that were stable in r²SCAN or might become so, and the hybrid hasn't tested any other charge. The valence-band top is the perfect cell's highest level, moved by r²SCAN's step from its k-point to the true top, and the gap of 4.3 eV is HSE06's by our DFT code. These values leave out spin–orbit coupling, which narrows the ground state's gap by 0.03 eV.", "Its levels in HSE06 aren't settled, since not every run finished soundly.", "Counting from the valence-band top, the study from r²SCAN's energies, in the same gap, has (+2/+1) unsettled at 0.11 eV; (+1/0) at 0.66 eV. That study's energy at a charge of +1 isn't plain r²SCAN's, whose self-interaction tends to spread a carrier. The trapped hole's energy is taken from its orbital, as calculated in the same structure without that carrier.", "These further numbers aren't settled. By HSE06's own states, at +2, +1 and 0, the metastable (+1/0) lies 0.39 eV above the valence-band top, and (+2/0) lies 0.48 eV above the valence-band top."]}, "run_times": {"this_property": ["Our DFT code, HSE06 single point (10 atoms, 4×4×4 k-mesh): 11 s on 16 vCPUs (AMD EPYC).", "Our DFT code, r²SCAN single point with band energies (10 atoms, 5×5×5 k-mesh, bands at 4 k-points): 7 s on 4 vCPUs (Intel Xeon Platinum 8488C).", "Our DFT code, r²SCAN DFPT Γ-point phonons, permittivity and Born charges with their ground state (10 atoms, 4×4×4 k-mesh, further k-points of its own for the field's response): 27 s on 4 vCPUs (AMD EPYC).", "pydefect, finite-size charge corrections, 29 runs: 2 to 4 s each on 4 vCPUs (AMD EPYC), summing to 83 s.", "Its runs, timed or not, include those on the perfect crystal, and the semilocal search for the defect's structures."]}}